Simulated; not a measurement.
{"material": "amorphous Ta₀.₇Al₀.₃O₂.₂ on GaN", "family": "amorphous insulators on GaN and silicon carbide", "design": {"channel": "GaN", "host": "Ta", "guest": "Al", "share": 0.3, "nitrogen": 0}, "what": "band alignment of amorphous Ta₀.₇Al₀.₃O₂.₂ on GaN(0001)", "method": "The line-up is the mean of 10 stacks in r²SCAN, and the insulator's edges are the median of 6 vibrating cells in dielectric-dependent PBE0. All were quenched with the learned potential PET-MAD. The channel's edges are HSE06's, with spin–orbit coupling. The code is our DFT code, but for the channel's lattice and spin–orbit shift and the permittivity, which are VASP's. The interfaces are abrupt, with no interlayer. A stack has a gap if r²SCAN gives it over 0.3 eV at its one k-point. The others are averaged in, and the barriers are unsound if they are the majority. The optical permittivity is from r²SCAN in VASP.", "check_against_measurements": {"summary": "Barriers for holes were compared with 18 photoemission values from three groups, mostly of simple oxides on GaN. A change of insulator within one group's values was 0.63 eV off, against 1.03 eV for predicting no change, but among the metal oxides alone it was hardly better than predicting no change. Barriers for electrons failed the same check (1.6 eV off, no better than no change), and oxynitrides, the interface's own dipole and the other properties are unchecked.", "properties": {"barrier for holes": {"bar": "missed, with an error in a change of 0.63 eV, where 0.5 was allowed and predicting no change gives 1.03", "least_change_taken_as_resolved": "0.65 eV"}}, "failed": {"barrier for electrons": "an error in a change of 1.63 eV, against a bar of 0.50 and 1.60 for predicting no change"}}, "known_limit": "Against 12 measured cases on GaN and SiC, ten of this method's conduction edges were within about 0.8 eV, as often high as low. MgO's was about 3 eV too low, and that of an oxide of Al and Ti 1.5 eV too high. So a change in the barrier for electrons between insulators was no better than predicting none.", "caveats": ["By our own rule, a cell is partly crystallised if its cations' strongest Bragg peak is over half a perfect crystal's. Glassy ones have 0.15 to 0.4 of it, and some lie between.", "The hybrid's gaps of these glasses can miss those of real films by about 2 eV either way. Silica's is 9.9 eV against a measured 8.9 (Afanas'ev and Stesmans, 2000), and MgO's barriers on GaN are 2.3 eV for holes and 0.1 for electrons, against a measured 1.2 and 2.8 (Supardan and colleagues, 2019)."], "against_photoemission": "This very pair wasn't compared. In the check's Ta₂O₅ on GaN, the insulator's conduction edge over the channel's valence edge is 0.78 eV above one group's measured value, and the barrier for holes is 0.44 eV above one group's measured value. This design may miss by another amount.", "percent_of_stacks_with_a_gap": 100.0, "channel_gap_ev": 3.154, "values": {"electron_barrier_ev": 1.658, "hole_barrier_ev": 1.272, "insulator_gap_ev": 6.084, "density_g_cm3": 5.95, "optical_permittivity": 3.362}, "standard_errors_of_sampling": {"electron_barrier_ev": 0.095, "hole_barrier_ev": 0.075, "insulator_gap_ev": 0.074, "density_g_cm3": 0.079, "optical_permittivity": 0.054}, "partly_crystallised_but_counted_with_the_rest": {"stacks": "0 of 10", "cells_of_the_glass": "0 of 6"}, "definitions": "The barrier for holes is the channel's valence edge less the insulator's, and that for electrons is the insulator's conduction edge less the channel's. By our own rule, the glass's valence edge passes over one filled level for every 20 anions, which in oxides usually puts it 0.2 to 0.7 eV under the highest, and with nitrogen can put it further. Its conduction edge passes over up to as many empty levels that are spread over fewer than ten atoms.", "run_times": ["r²SCAN and HSE06 on the channel's crystal in our DFT code (4 atoms): 11 s on 16 vCPUs (Intel Xeon).", "melt, quench and vibrations of the glass with PET-MAD, 6 runs (96 atoms): 1,826 to 2,094 s each on 4 vCPUs (AMD EPYC).", "r²SCAN relaxation of the glass in our DFT code, 6 runs (96 atoms): 164 to 780 s each on 16 vCPUs (AMD EPYC).", "levels of the glass in our DFT code, once with HSE06 and twice with dielectric-dependent PBE0, 6 runs (96 atoms): 174 to 640 s each on 16 vCPUs (AMD EPYC, Intel Xeon).", "melt and quench of the insulator on the channel with PET-MAD, 10 runs (286 atoms): 1,157 to 2,018 s each on 16 vCPUs (AMD EPYC).", "r²SCAN relaxation of the stack in our DFT code, 10 runs (376 atoms): 320 to 786 s each on 16 vCPUs (AMD EPYC, Intel Xeon)."]}